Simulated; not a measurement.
{"formula": "LiInBr4", "space_group": "C2/m", "property": "relaxed structure and formation energy", "method": {"name": "r²SCAN+rVV10", "program": "dft", "known_error": "On layered crystals in our tests, it missed measured formation enthalpies by 0.08 eV per atom and volumes by 1.9% on average. Its competing phases and elements may have used any of our builds. Put on one zero, their energies agreed within 0.13 meV per atom in nine of ten, but about one magnetic run in fifty ended in another state."}, "notes": ["A learned potential took the relaxation's first steps, and DFT finished it. No distortion of lower symmetry was looked for, except any that an order of spins or orbitals brings, so the crystal may be unstable against one.", "The hull is built from a list of measured and predicted phases of these elements, in the same method. Most of those were relaxed by a learned potential and then loosely by DFT, which in a few left the potential's cell as it was.", "A label such as Br1 counts that element's sites, in the structure's order.", "The formation energy is relative to bcc Li, fcc In and solid Br₂.", "The gap of a halide in r²SCAN+rVV10 is typically 25 to 35% too narrow, by our tests."], "values": {"formation_energy_eV_per_atom": -1.248, "energy_above_hull_meV_per_atom": 2, "cohesive_energy_eV_per_atom": 2.95, "band_gap_eV": 2.7, "gap_is_direct": true, "least_direct_gap_eV": 2.7, "density_g_per_cm3": 4.49, "volume_Å3_per_atom": 27.22, "magnetic_order": "none", "dimensions_of_bonding": 2, "is_polar": false, "nearest_neighbours_Å": {"In–Br": 2.6, "Li–Br": 2.72}, "neighbours": {"Li": "6 Br (4 at 2.72 and 2 at 2.73 Å) [LiBr₆ octahedron]", "In": "6 Br (2 at 2.60 and 4 at 2.75 Å) [InBr₆ octahedron]", "Br1": "1 Li at 2.73 Å and 2 In at 2.75 Å", "Br2": "1 In at 2.60 Å and 2 Li at 2.72 Å"}, "shortest_distances_of_other_pairs_Å": {"Li–In": 3.87, "Li–Li": 3.92, "In–In": 3.92}, "lowest_mixture_of_other_formulas": [{"formula": "InBr3", "space_group": "C2/m", "share_of_atoms": 0.667, "formation_energy_eV_per_atom": -1.007, "structure_is_from": "the Materials Project"}, {"formula": "LiBr", "space_group": "Fm-3m", "share_of_atoms": 0.333, "formation_energy_eV_per_atom": -1.736, "structure_is_from": "the Materials Project"}], "energy_above_that_mixture_meV_per_atom": 2}, "structure": {"cell": {"a": 14.261, "b": 3.919, "c": 6.664, "beta": 118.71}, "sites": [["Li", "2a", 0, 0, 0], ["In", "2d", 0, 0.5, 0.5], ["Br", "4i", 0.1268, 0, 0.4642], ["Br", "4i", 0.3828, 0, 0.0577]], "relaxed_in": "r²SCAN+rVV10", "before_relaxation": {"source": "a calculated one from the Alexandria database", "space_group": "C2/m", "cell": {"a": 15.229, "b": 3.989, "c": 6.807, "beta": 115.83}, "sites": [["Li", "2a", 0, 0, 0], ["In", "2d", 0, 0.5, 0.5], ["Br", "4i", 0.1165, 0, 0.4492], ["Br", "4i", 0.3928, 0, 0.0751]]}}, "notes_on_the_results": {"notes": ["Through its 6 Br, Li shares edges with 2 Li and 4 In. Through its 6 Br, In shares edges with 4 Li and 2 In.", "The strongest bonds, judged by their lengths, form layers, and the shortest contact between those is Br–Br at 3.85 Å.", "Another structure of this formula, one built by analogy with a form of LiGaBr₄, in space group P2_1/c, lies 40 meV per atom above the crystal.", "No moments survive from a start with parallel spins.", "The band gap is direct, at Γ."]}, "run_times": {"relaxation_and_ground_state": ["The learned potential PET-MAD, first guess at the structure, which DFT may not use (6 atoms): 14 s on 4 vCPUs (Intel Xeon).", "r²SCAN+rVV10 single point (6 atoms, 48 k-points, spin-polarised): 8 s on 4 vCPUs (Intel Xeon).", "r²SCAN+rVV10 relaxation (6 atoms, 48 k-points, 8 steps): 12 s on 4 vCPUs (Intel Xeon).", "r²SCAN+rVV10 relaxation (6 atoms, 240 k-points, 2 steps): 5 s on 16 vCPUs (Intel Xeon).", "r²SCAN+rVV10 single point with band energies, 2 runs (6 atoms, 60 k-points): 6 s (bands at 24 k-points) and 12 s (bands at 112 k-points) on 4 vCPUs (Intel Xeon).", "Together these used 4.8 vCPU-minutes."]}}